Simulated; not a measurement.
{"formula": "CoIn2TeO8", "space_group": "Cmmm", "property": "lattice thermal conductivity", "of": {"temperature_K": 300}, "method": {"name": "the phonons' Boltzmann equation with three-phonon, four-phonon and isotope scattering but none by electrons or spins, and wave-like tunnelling between branches, on forces from r²SCAN+U", "program": "The DFT code, phono3py 4.13 and FourPhonon 1.3, with our own scripts for the force constants", "known_error": "In our test on six metals, against the lattice's part in published calculations that have the electrons' scattering, three came within 15% and three were about 2 to 4 times too high, and four carbides and nitrides that we checked for their high values were 4 to 9 times too high."}, "notes": ["The crystal is taken as perfectly ordered, and any mixing of its elements on one kind of site, as in a solid solution, would usually lower the conductivity, and greatly if their masses differ widely.", "The conductivity is a mean over directions, for the perfect lattice as it is at 0 K, whether or not that survives to this temperature.", "The force constants were fitted to the forces in 58 randomly displaced supercells, without the long-range forces of Born charges, which need a gap.", "The forces are those of the antiferromagnetic state that was calculated, at 0 K. Heat that the spins carry is left out, and so is their scattering of phonons. That scattering would lower the lattice's part, above all where the spins are disordered.", "The strongest bonds set the cubic forces' share, which says little of a loosely held atom.", "The carriers' medians are weighted by the heat that each mode carries, and that of the free path needn't be the product of the other two. These medians follow whichever modes still carry the heat, so more scattering can raise them.", "Branches are counted from the lowest at each wavevector.", "The phonons' mesh has 686 wavevectors, and a listed mode's share of the heat is that of all its equivalent wavevectors together. The modes nearest Γ also stand for the longer waves that the mesh misses, so their shares, and those of the lowest frequencies, depend on the mesh.", "Tunnelling between branches is in the conductivity, and is left out of the shares of the heat and of the medians.", "An element's sites are numbered in the order in which the structure lists them.", "The heat capacity and the diffusivity too are the vibrations' alone.", "The supercells' electrons are smeared by 0.2 eV, which weakens any anomaly that comes from the Fermi surface.", "Wavevectors q are in the reciprocal axes of the conventional cell.", "The values leave out spin–orbit coupling.", "The remaining notes are on the crystal's structure and ground state.", "r²SCAN+U can choose the wrong magnetic order, or give one to a crystal that really has none."], "caution": "Some of these results are doubtful; see the notes after them.", "values": {"conductivity_W_per_m_K": 9.5, "conductivity_by_axis_W_per_m_K": {"a": 11, "b": 8.0, "c": 9.9}, "isotopically_pure_conductivity_W_per_m_K": 9.6, "conductivity_in_100_nm_grains_W_per_m_K": 7.2, "conductivity_by_axis_within_one_100_nm_grain_W_per_m_K": {"a": 8.1, "b": 6.2, "c": 7.4}, "frequency_below_which_heat_is_carried_in_100_nm_grains_cm-1": {"50%": 102, "90%": 280}, "percent_of_heat_by_the_lowest_three_branches_in_100_nm_grains": 56, "lattice_thermal_diffusivity_mm2_per_s": 3.5, "isochoric_heat_capacity_MJ_per_m3_K": 2.72, "heat_carriers": {"median_free_path_nm": 20, "median_speed_km_per_s": 3.5, "median_lifetime_ps": 5.1, "percent_of_heat_capacity_that_carries_half_the_heat": 2.3}, "frequency_below_which_heat_is_carried_cm-1": {"50%": 88, "90%": 231}, "percent_of_heat_by_frequency_cm-1": {"0 to 50": 22, "50 to 100": 38, "100 to 150": 18, "150 to 200": 9, "200 to 250": 4, "250 to 300": 2, "300 to 350": 3, "over 350": 4}, "percent_of_heat_by_branch": {"1": 26, "2": 27, "3": 13, "4": 3, "5": 4, "6": 6, "7 to 36": 22}, "modes_that_carry_the_most_heat": [{"branch": 2, "at": "q = (1/7, 0, 0)", "equivalent_wavevectors": 2, "frequency_cm-1": 31, "speed_km_per_s": 4.2, "lifetime_ps": 81, "percent_of_heat": 2.6}, {"branch": 2, "at": "q = (0, 0, 1/7)", "equivalent_wavevectors": 2, "frequency_cm-1": 32, "speed_km_per_s": 4.2, "lifetime_ps": 74, "percent_of_heat": 2.5}, {"branch": 1, "at": "q = (0, 1/7, 1/7)", "equivalent_wavevectors": 4, "frequency_cm-1": 36, "speed_km_per_s": 3.9, "lifetime_ps": 46, "percent_of_heat": 2.1}, {"branch": 3, "at": "q = (0, 0, 1/7)", "equivalent_wavevectors": 2, "frequency_cm-1": 54, "speed_km_per_s": 7.0, "lifetime_ps": 21, "percent_of_heat": 1.9}, {"branch": 1, "at": "q = (1/7, 1/7, 1/7)", "equivalent_wavevectors": 8, "frequency_cm-1": 43, "speed_km_per_s": 3.4, "lifetime_ps": 27, "percent_of_heat": 1.7}, {"branch": 1, "at": "q = (1/7, 1/7, 0)", "equivalent_wavevectors": 4, "frequency_cm-1": 33, "speed_km_per_s": 4.0, "lifetime_ps": 31, "percent_of_heat": 1.5}, {"branch": 2, "at": "q = (1/7, 0, 1/7)", "equivalent_wavevectors": 4, "frequency_cm-1": 43, "speed_km_per_s": 3.9, "lifetime_ps": 29, "percent_of_heat": 1.4}, {"branch": 2, "at": "q = (1/7, 1/7, 1/7)", "equivalent_wavevectors": 8, "frequency_cm-1": 49, "speed_km_per_s": 4.8, "lifetime_ps": 9.5, "percent_of_heat": 1.2}], "heat_capacity_weighted_anharmonic_linewidth_percent_of_frequency": 2.4, "cubic_forces_at_classical_thermal_displacements_percent_of_harmonic": 15, "four_phonon_percent_of_heat_carrying_phonons_scattering": 7, "tunnelling_percent_of_conductivity": 6}, "structure": {"cell": {"a": 6.502, "b": 6.831, "c": 6.328}, "sites": [["Co", "2a", 0, 0, 0], ["In", "4l", 0, 0.5, 0.2456], ["Te", "2d", 0, 0, 0.5], ["O", "4g", 0.2763, 0, 0], ["O", "4h", 0.2918, 0, 0.5], ["O", "8n", 0, 0.1821, 0.2625]], "relaxed_in": "r²SCAN+U (U = 2.3 eV on Co)", "starting_structure": "a guess, made by putting other elements into a known structure and scaling its cell"}, "ground_state": {"method": "r²SCAN+U", "program": "dft", "energy_above_hull_meV_per_atom": 147, "magnetic_order": "antiferromagnetic", "kind_of_order_is_decided_in_this_method": false}, "notes_on_the_results": {"notes": ["In r²SCAN+U the crystal has no gap, or one of under 0.1 eV. Heat that electrons carry, which is most of a good metal's, is left out, and so is their scattering of phonons. In our test, InAs, InSb and black phosphorus, whose calculated gaps are under 0.1 eV, came within 13% of their measured conductivities. Cu, TiC and θ-TaN came within 15% of the lattice's part in published calculations that have that scattering, but W was 4 times as high. Al was about 2 to 3.5 times as high as published even without it. TiN, HfN, TaC and NbC, which were checked for their high values, were 4 to 9 times as high as published lattice parts.", "The conductivity would be 8% higher without four-phonon scattering, and 1% lower in the relaxation-time approximation.", "Our own correction for the longest sound waves, which phono3py's mesh samples poorly, gives 9% of the conductivity.", "The grains' walls are taken to scatter every phonon. The conductivity in grains includes 0.54 W/(m K) of tunnelling, which was calculated again with the walls' scattering added to the modes' widths. The values by axis within one grain include tunnelling.", "Tunnelling isn't calculated again for the mean values without four-phonon scattering and with one isotope of each element, but is held at 0.54 W/(m K).", "By the fitted force constants, the lowest optical mode at Γ is 85 cm⁻¹, with 100% of its kinetic energy on O (41% on O2 and 40% on O3); and the lowest mode of the waves that double the cell, at q = (0, 0, 1/2), is 36 cm⁻¹, moving the atoms mostly along b, with 43% of its kinetic energy on Te, 39% on In and 18% on O (12% on O3). Under 40 cm⁻¹ the fit can be off by tens of cm⁻¹, and can hide a weak instability. A mode can be low because its atoms are heavy, so these shares needn't show which atom is held most loosely. But a separate calculation by frozen waves gave 17 cm⁻¹ for the lowest mode of the waves that double the cell. So at least one of the two calculations is off there, and the conductivity may be too.", "The fitted force constants give no imaginary phonon.", "Its harmonic spectrum, by frozen waves, leaves it unsettled whether any mode is imaginary. The lowest came out at 33i cm⁻¹ at q = (0, 2/5, 0).", "The remaining notes are on the crystal's structure and ground state.", "The magnetic order is undecided, since the lowest states are too close to rank with confidence.", "The crystal comes out as a metal with its U, which suits insulators: a U favours moments, and an order of charges or orbitals that would open a gap can be missed."]}, "run_times": {"this_property": ["Drawing of randomly displaced supercells: 2 s on 4 vCPUs (AMD EPYC).", "r²SCAN+U single point, 62 runs (spin-polarised): from 66 s (72 atoms, 24 k-points) to 6.2 min (120 atoms, 36 k-points) on 16 vCPUs, summing to 2.7 h.", "phono3py and FourPhonon, phonon Boltzmann transport with three-phonon scattering and randomly sampled four-phonon processes, after a fit of force constants to given forces (12 atoms, 686 three-phonon q-points): 4.3 min on 16 vCPUs (AMD EPYC).", "Together these used 44 vCPU-hours."]}}